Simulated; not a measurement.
{"formula": "SmZn3", "space_group": "Pnma", "property": "electric field gradients and quadrupole couplings", "method": {"name": "r²SCAN", "program": "our DFT code", "known_error": "In our tests on 74 crystals, 83 quadrupole couplings of various elements lay typically 10% from the measured ones, and within 25% four times in five, though small ones can be far off."}, "notes": ["The gradients are for atoms at rest. Vzz is the tensor's principal value of largest size. A coupling is the size of eQVzz/h, for the isotope's tabulated quadrupole moment Q (Stone, IAEA, INDC(NDS)-0833, 2021). A site's number counts its element's sites in the structure's order.", "In our tests on five metals of lanthanides with 4f in the core, each relaxed in both codes, our DFT code's and VASP's gradients at atoms other than the lanthanide and Pt differed by up to a quarter, and small ones and their asymmetries by more.", "Any hyperfine field from the 4f moments of Sm is left out.", "The remaining notes are on the crystal's structure and ground state.", "Sm is calculated as trivalent, with its 4f electrons held in the core, so their moment and levels are left out. Its PAW file is pslibrary's, regenerated with an added f projector that was set by agreement with VASP."], "caution": "Some of these results are doubtful; see the notes after them.", "values": {"sites": {"Sm": {"Vzz_1e21_V_per_m2": null}, "Zn1": {"Vzz_1e21_V_per_m2": 3.67, "asymmetry": 0.43, "Vzz_axis": "at 49° to its shortest bond (to Zn)", "isotope": "67Zn", "quadrupole_coupling_size_MHz": 10.8, "highest_NQR_line_MHz": 3.14}, "Zn2": {"Vzz_1e21_V_per_m2": 3.95, "asymmetry": 0.51, "Vzz_axis": "towards a neighbouring Zn", "isotope": "67Zn", "quadrupole_coupling_size_MHz": 11.6, "highest_NQR_line_MHz": 3.34}, "Zn3": {"Vzz_1e21_V_per_m2": 3.13, "asymmetry": 0.82, "Vzz_axis": "along b", "isotope": "67Zn", "quadrupole_coupling_size_MHz": 9.23, "highest_NQR_line_MHz": 2.51}}}, "structure": {"cell": {"a": 6.689, "b": 4.429, "c": 10.096}, "sites": [["Sm", "4c", 0.218, 0.25, 0.1566], ["Zn", "4c", 0.0893, 0.25, 0.8521], ["Zn", "4c", 0.2751, 0.25, 0.4534], ["Zn", "4c", 0.4654, 0.25, 0.8928]], "relaxed_in": "r²SCAN", "starting_structure": "a calculated one from the Materials Project"}, "ground_state": {"method": "r²SCAN", "program": "our DFT code", "energy_above_hull_meV_per_atom": 0, "magnetic_order_without_4f_moments": "none"}, "notes_on_the_results": {"notes": ["In 10²¹ V/m², Vzz comes out as +5.85 (asymmetry 0.37) at Sm. That isn't given as a value, since the 4f electrons are frozen as a round shell, which leaves out their own gradient.", "Where the asymmetry is near 1, Vzz's sign and axis say little."]}, "run_times": {"this_property": ["Our DFT code, r²SCAN single point with electric field gradients, 2 runs (16 atoms): 13 s (288 k-points) and 24 s (660 k-points) on 16 vCPUs (AMD EPYC)."]}}